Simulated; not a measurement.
{"formula": "Ca3(BO3)As", "space_group": "P6_3/mmc", "property": "phonon spectrum", "method": {"name": "harmonic phonons by finite displacements in r²SCAN", "program": "The DFT code for the forces and phonopy 4.13 for the interpolation, with our own scripts for the force constants and sums", "known_error": "In our tests of r²SCAN on insulators without moments, the highest optical frequency at Γ, without any longitudinal shift, was typically 1.3% from the measured one (91 crystals) and the entropy at 298 K 1.2% (62), with nine in ten within about 6 and 4%, but one soft polar mode was 30% too low."}, "notes": ["The force constants are from frozen waves at 8 distinct wavevectors, on a superlattice that is at least 17 Å across.", "The LO–TO splitting is from Born charges and ε∞ found by perturbation theory with r²SCAN.", "The optical frequencies at Γ are without the shift of the longitudinal modes.", "The sums over the modes are given whether or not the crystal survives to each temperature, and leave out anharmonicity and thermal expansion.", "An instability between the calculated wavevectors could be missed, as could a weak one to a uniform strain.", "The Debye temperature is that of a Debye spectrum with the same mean frequency, and can lie far from the usual one, which rests on the sound waves.", "The dispersion's lines are in the reciprocal axes of the conventional cell, and run from Γ up to the wave that doubles the primitive cell. A point with * is interpolated, which is least sure for the lowest branches, and can make a real mode imaginary. At ζ = 0 the longitudinal modes have their shift for that direction.", "The remaining notes are on the crystal's structure and ground state.", "The gap in r²SCAN is typically 20 to 30% too narrow, by our tests."], "structure": {"cell": {"a": 5.072, "c": 12.116}, "sites": [["Ca", "2b", 0, 0, 0.25], ["Ca", "4f", "1/3", "2/3", 0.6057], ["B", "2c", "1/3", "2/3", 0.25], ["As", "2a", 0, 0, 0], ["O", "6h", 0.4891, 0.9782, 0.25]], "relaxed_in": "r²SCAN", "starting_structure": "a calculated one, made by putting other elements into a structure from the Materials Project or the Crystallography Open Database and relaxing it with the learned potential PET-OMat"}, "values": {"has_imaginary_modes": false, "highest_frequency_cm-1": 1364, "optical_frequencies_at_gamma_cm-1": [82, 82, 90, 90, 110, 110, 118, 118, 126, 159, 166, 166, 166, 178, 178, 201, 201, 203, 203, 214, 219, 239, 239, 245, 245, 247, 247, 249, 249, 273, 282, 293, 377, 602, 602, 603, 603, 722, 748, 994, 994, 1298, 1298, 1299, 1299], "highest_longitudinal_frequency_at_gamma_cm-1": 1342, "frequencies_at_zone_boundary_cm-1": {"A": [47, 47, 47, 47, 77, 77, 110, 110, 111, 111, 111, 111, 171, 171, 171, 171, 177, 177, 202, 202, 202, 202, 220, 220, 243, 243, 243, 243, 247, 247, 247, 247, 278, 278, 378, 378, 603, 603, 603, 603, 748, 748, 994, 994, 1298, 1298, 1298, 1298], "M": [87, 99, 103, 104, 112, 116, 125, 131, 142, 144, 153, 156, 157, 158, 160, 169, 173, 177, 212, 220, 224, 231, 233, 237, 240, 247, 250, 251, 262, 263, 271, 289, 318, 333, 340, 346, 591, 593, 622, 630, 721, 725, 969, 970, 1292, 1293, 1349, 1364], "L": [101, 101, 104, 104, 115, 115, 122, 122, 140, 140, 157, 157, 158, 158, 169, 169, 170, 170, 215, 215, 230, 230, 238, 238, 241, 241, 251, 251, 263, 263, 280, 280, 325, 325, 344, 344, 592, 592, 626, 626, 723, 723, 970, 970, 1292, 1292, 1356, 1356]}, "dispersion_cm-1": {"(ζ, 0, 0)": {"ζ = 0": [0, 0, 0, 82, 82, 90, 90, 110, 110, 118, 126, 135, 159, 165, 165, 166, 178, 178, 201, 203, 203, 206, 214, 219, 239, 245, 245, 247, 247, 249, 249, 273, 282, 293, 335, 377, 602, 603, 603, 605, 722, 748, 994, 994, 1298, 1299, 1299, 1342], "ζ = 1/4*": [62, 70, 87, 98, 102, 103, 122, 126, 131, 152, 155, 155, 158, 162, 167, 173, 174, 179, 196, 204, 204, 206, 220, 231, 236, 240, 247, 250, 251, 258, 265, 275, 308, 309, 343, 353, 597, 598, 613, 618, 723, 731, 981, 982, 1294, 1296, 1329, 1352], "ζ = 1/2": [87, 99, 103, 104, 112, 116, 125, 131, 142, 144, 153, 156, 157, 158, 160, 169, 173, 177, 212, 220, 224, 231, 233, 237, 240, 247, 250, 251, 262, 263, 271, 289, 318, 333, 340, 346, 591, 593, 622, 630, 721, 725, 969, 970, 1292, 1293, 1349, 1364]}, "(ζ, ζ, 0)": {"ζ = 0": [0, 0, 0, 82, 82, 90, 90, 110, 110, 118, 126, 135, 159, 165, 165, 166, 178, 178, 201, 203, 203, 206, 214, 219, 239, 245, 245, 247, 247, 249, 249, 273, 282, 293, 335, 377, 602, 603, 603, 605, 722, 748, 994, 994, 1298, 1299, 1299, 1342], "ζ = 1/3": [94, 106, 106, 116, 116, 126, 126, 139, 141, 141, 152, 154, 166, 166, 167, 167, 169, 210, 210, 218, 227, 230, 230, 244, 244, 244, 254, 276, 277, 277, 288, 288, 307, 308, 321, 321, 602, 613, 616, 616, 722, 722, 966, 966, 1292, 1297, 1356, 1356], "ζ = 1/2": [87, 99, 103, 104, 112, 116, 125, 131, 142, 144, 153, 156, 157, 158, 160, 169, 173, 177, 212, 220, 224, 231, 233, 237, 240, 247, 250, 251, 262, 263, 271, 289, 318, 333, 340, 346, 591, 593, 622, 630, 721, 725, 969, 970, 1292, 1293, 1349, 1364]}, "(0, 0, ζ)": {"ζ = 0": [0, 0, 0, 82, 82, 90, 90, 110, 110, 118, 118, 126, 159, 165, 165, 175, 178, 178, 201, 201, 203, 203, 219, 228, 239, 239, 245, 245, 247, 247, 249, 249, 273, 282, 377, 378, 602, 602, 603, 603, 747, 748, 994, 994, 1298, 1298, 1299, 1299], "ζ = 1/4*": [24, 24, 39, 67, 67, 101, 101, 109, 110, 110, 116, 116, 167, 167, 169, 176, 176, 176, 202, 202, 203, 203, 218, 225, 240, 240, 245, 245, 247, 247, 248, 248, 274, 281, 377, 378, 602, 602, 603, 603, 747, 748, 994, 994, 1298, 1298, 1299, 1299], "ζ = 1/2": [47, 47, 47, 47, 77, 77, 110, 110, 111, 111, 111, 111, 171, 171, 171, 171, 177, 177, 202, 202, 202, 202, 220, 220, 243, 243, 243, 243, 247, 247, 247, 247, 278, 278, 378, 378, 603, 603, 603, 603, 748, 748, 994, 994, 1298, 1298, 1298, 1298]}}, "density_of_states": {"bin_width_cm-1": 100, "percent_of_modes": [6, 33, 28, 8, 0, 3, 5, 4, 0, 4, 0, 0, 4, 4]}, "mean_frequency_cm-1": 380, "mean_frequency_by_element_cm-1": {"Ca": 195, "B": 914, "As": 125, "O": 471}, "debye_temperature_of_the_mean_frequency_K": 728, "widest_gap_cm-1": 298, "branch_groups": [{"branches": 36, "range_cm-1": [0, 378], "kinetic_energy_percent": {"Ca": 50, "O": 30, "As": 17}}, {"branches": 4, "range_cm-1": [591, 630], "kinetic_energy_percent": {"O": 88, "B": 11}}, {"branches": 2, "range_cm-1": [721, 748], "kinetic_energy_percent": {"B": 76, "O": 24}}, {"branches": 2, "range_cm-1": [966, 994], "kinetic_energy_percent": {"O": 100}}, {"branches": 4, "range_cm-1": [1292, 1364], "kinetic_energy_percent": {"B": 73, "O": 27}}], "zero_point_energy_meV_per_atom": 70.6, "vibrational_free_energy_meV_per_atom": {"50 K": 70, "100 K": 69, "200 K": 57, "298 K": 38, "600 K": -58, "1000 K": -238}, "vibrational_entropy_J_per_K_mol_atoms": {"50 K": 1.4, "100 K": 6.1, "200 K": 15.4, "298 K": 22.5, "600 K": 37.1, "1000 K": 49.0}, "isochoric_heat_capacity_J_per_K_mol_atoms": {"50 K": 3.6, "100 K": 10.2, "200 K": 16.4, "298 K": 19.0, "600 K": 22.5, "1000 K": 23.9}, "isochoric_specific_heat_at_298_K_J_per_g_K": 0.6, "mean_on_site_force_constant_N_per_m": {"Ca": 102, "B": 647, "As": 76, "O": 316}, "rms_displacement_along_one_axis_at_298_K_Å": {"Ca": 0.089, "B": 0.075, "As": 0.091, "O": 0.093}, "rms_displacement_along_one_axis_at_0_K_Å": {"Ca": 0.05, "B": 0.052, "As": 0.044, "O": 0.06}, "rms_displacement_by_axis_at_298_K_Å": {"Ca": {"c": 0.088, "perpendicular to c": 0.09}, "B": {"c": 0.089, "perpendicular to c": 0.068}, "As": {"c": 0.081, "perpendicular to c": 0.096}, "O": {"c": 0.107, "perpendicular to c": 0.085}}}, "ground_state": {"method": "r²SCAN", "program": "dft", "energy_above_hull_meV_per_atom": 0, "magnetic_order": "none"}, "notes_on_the_results": {"notes": ["The zone's boundary is listed only where a wave doubles the cell. The softest mode there has 47% of its kinetic energy on Ca, 30% on As and 19% on O, and moves the atoms mostly perpendicular to c."]}, "run_times": {"this_property": ["r²SCAN single point (16 atoms, 144 k-points): 19 s on 4 vCPUs (AMD EPYC).", "r²SCAN single point, 55 runs: from 13 s (16 atoms, 144 k-points) to 4.3 min (96 atoms, 24 k-points) on 16 vCPUs, summing to 71 min.", "r²SCAN DFPT permittivity and Born charges with their ground state (16 atoms, 81 k-points, further k-points of its own for the field's response): 19 s on 16 vCPUs (AMD EPYC).", "phonopy, phonon spectrum and thermal properties from given force constants (16 atoms): 3 s on 4 vCPUs (AMD EPYC).", "phonopy, phonon density of states from given force constants (16 atoms): 2 s on 4 vCPUs (AMD EPYC).", "phonopy, phonon dispersion from given force constants (16 atoms): 2 s on 4 vCPUs (AMD EPYC).", "Together these used 19 vCPU-hours."]}}